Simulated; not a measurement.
{"formula": "InNpI6", "space_group": "C2", "property": "magnetic ordering temperature, exchange couplings and magnons", "method": {"name": "r²SCAN+rVV10 fit to collinear orders' energies, with a classical Monte Carlo", "program": "The DFT code and UppASD 6.0.2", "known_error": "Our tests had too few crystals with such spins to give its error."}, "notes": ["The couplings are from the energies of collinear orders, with the relaxed crystal held. 14 runs were made, in cells of up to 32 atoms. The k-meshes have 16 to 32 points. The order's distortion, which is averaged out of the structure, is left out of these runs too. It lowers the calculated order, so the model can understate that order's stability and its ordering temperature.", "The Curie–Weiss temperature is much rougher than an ordering temperature, and can have the wrong sign where couplings compete.", "With the same couplings, quantum spins S would have mean-field and Curie–Weiss temperatures (S + 1)/S times as large as these classical ones.", "The remaining notes are on the crystal's structure and ground state.", "A partly filled 5f shell has several states in r²SCAN, and a calculation can end in one that is up to 0.1 eV per atom above the lowest, with another gap and another ranking of the magnetic orders.", "The ground state's moments on neptunium are the spins alone, without the orbital moments that spin–orbit coupling brings. The real moments on neptunium, and their order, may be quite different, or they may vanish.", "r²SCAN puts the filled 5f levels of neptunium too high and the empty ones too low, so the real gap may be much wider than r²SCAN's, as it was by 1.5 to 2 eV in our tests of three dioxides.", "With spin–orbit coupling a gap in r²SCAN+rVV10 is usually too narrow, so it needn't be nearer the real one than the gap without.", "r²SCAN+rVV10 can choose the wrong magnetic order, or give one to a crystal that really has none."], "caution": "Some of these results are doubtful; see the notes after them.", "structure": {"cell": {"a": 7.48, "b": 13.081, "c": 7.348, "beta": 109.66}, "sites": [["In", "2a", 0, 0, 0], ["Np", "2a", 0, 0.3325, 0], ["I", "4c", 0.2402, 0.1576, 0.254], ["I", "4c", 0.2378, 1.0025, 0.7546], ["I", "4c", 0.2392, 0.842, 0.253]], "relaxed_in": "r²SCAN+rVV10", "starting_structure": "a calculated one from the Open Quantum Materials Database"}, "values": {"neel_temperature_K": null}, "ground_state": {"method": "r²SCAN+rVV10", "program": "dft", "energy_above_hull_meV_per_atom": 25, "magnetic_order": "antiferromagnetic"}, "notes_on_the_results": {"notes": ["The fit is too poor for any of the figures below to be given as a value. Such a misfit comes from couplings of more than two spins, from orbitals that are filled differently in different orders, or from longer couplings than could be fitted.", "They are fitted to E = −Σ J e·e over pairs of unit vectors, so a positive J favours parallel spins. There are 4 couplings, out to 8.5 Å, which take in those of longer bonds. Of the couplings, 3 are too small to tell from none, and taken as none. The fit misses the energies by 54 meV per spin, where those energies span 210 meV per spin. The spins are Np 4.0 μB, by the orders' net moments. Spin–orbit coupling is left out, and the functional describes the f moments of Np badly, so what follows may be far from the truth.", "The chief couplings in meV, each with the first atom's number of such neighbours and how their spins lie: Np–Np −23.6 (2 at 8.54 Å, opposed).", "All of one atom's couplings add up to: Np +47.3 meV. In such a sum each counts as positive where it favours this order. In the model, parallel spins lie 47 meV per spin above this order, with the structure held.", "In the model this order is stable against every small turn, so no spiral, canting or other order lies lower.", "In a classical Monte Carlo (UppASD) it orders at 6.4 K, against 183 K in mean field. Its couplings of over a twentieth of the strongest join the spins only into chains. The Monte Carlo's figure then rests on what little holds the order together, and on the shape of the sample that was simulated, so it isn't given as a value. Whether and where the real crystal orders would also depend on quantum fluctuations and on the anisotropy, which is left out. The Curie–Weiss temperature is −183 K for these classical spins.", "Magnons, by UppASD's linear spin-wave theory without anisotropy: their band is 24 meV wide, and long waves travel at 31 km/s in the fastest direction. The long waves' speed in the slowest direction couldn't be settled. But the long waves depend too much on distant couplings for that to be given as a value.", "The remaining notes are on the crystal's structure and ground state.", "In its magnetic order, a distortion strains the crystal by up to 0.7% and shifts atoms by up to 0.03 Å, which is averaged out in the structure that is given."]}, "run_times": {"this_property": ["r²SCAN+rVV10 single point, 14 runs (spin-polarised): from 2.5 min (16 atoms, 30 k-points) to 46 min (32 atoms, 16 k-points) on 16 vCPUs, summing to 2.4 h.", "UppASD, classical Heisenberg Monte Carlo temperature scan with the model's ground state and spin waves (2 spins and 2 couplings per cell, supercells of some thousands of spins): 17 s on 16 vCPUs (Intel Xeon).", "Together these used 38 vCPU-hours."]}}